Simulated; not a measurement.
{"fragment": "CH2OH", "formula": "CH3O", "covered_by": "PF3*, 3 in the cell, or 2.9 a nm²", "face": "Ru(0001)", "about": "Part of a network of reactions for the thermal atomic layer deposition of Ru on itself. The slab was cut from the crystal at rev-vdW-DF2's lattice (a = 2.711, c = 4.276 Å), and is 6.4 Å thick, with its lowest 50% of atoms held. In rev-vdW-DF2's tests of this slab with Cl, CO and an adatom, a finer k-mesh than the energies' moved an energy of adsorption by up to 0.01 eV (0.5%), a wider cell (where the site was the same) by 0.01 eV (0.6%), and more held layers by 0.07 eV (3.3%), where the percentages are of those energies' mean size.", "method": "Plane-wave PAW DFT in our DFT code. rev-vdW-DF2 made the structures and vibrations, from starts that learned potentials proposed, and r²SCAN+rVV10, optB88-vdW and RPBE are single points on those structures. optB88-vdW is close kin to rev-vdW-DF2, so their agreement shows little. RPBE has no dispersion, so it binds large fragments too weakly, to the slab and to each other. A star marks what is adsorbed. Energies are electronic, with no zero-point energy unless they say so. PET-MAD ran with D3 dispersion. The slab is Ru64, with its lowest 32 atoms held, in a cell of 1.02 nm² by 22.5 Å, with a dipole correction. Its k-mesh is 2×2 shifted for structures and 3×3 shifted for energies, which are extrapolated from a Gaussian smearing of 0.2 eV. Each energy had a search for lower electronic states. rev-vdW-DF2's also tested for a magnet, and the other methods have spin only where it found one. In a bond or a structure the slab's atoms are marked (s) and the layer's (l), and z is from the slab's highest atom under the layer alone. Atoms count as bonded within 1.22 times the sum of their covalent radii plus 0.1 Å, and hollows of different stacking aren't told apart. Wavenumbers are with the slab held still, so by the reduced mass the stretch of a bond to one of its atoms is too low, by up to about half where that atom is much the lighter. The layer is held still too, so the stretch of a heavy atom's bond to one of its light atoms can be several times too low. The layer's copies are spectators, and whatever the equation names is added to them. Every structure has that same count, which stay whole on the slab but are arranged anew, and its energy is taken against the layer alone, as its own search arranged it, which needn't be the lowest way. What is added can squeeze the spectators into the rest of a small cell, which can cost more than on a wide face at this coverage. Only a metal atom that is added, bare or in a complex, may bond to spectators, and not if one of its ligands is their like. Any other bond to one counts as another species, and so as another step. Whether such a layer would form, or last at a process's temperature, isn't tested here.", "the_layer_alone_in_rev-vdW-DF2": {"copies_by_their_bonds": {"P to 1 Ru": 3}}, "known_errors": ["Against 9 binding energies of H, O and small molecules on Ru, Rh and Ir, derived from measurements, the mean absolute error was 0.33 eV (29% of the mean size) in rev-vdW-DF2, 0.49 (43%) in r²SCAN+rVV10, 0.33 (29%) in optB88-vdW and 0.29 (25%) in RPBE. In rev-vdW-DF2, all of them were too strong. RPBE's error is mostly that of NH₃ and two alkanes, which it binds too weakly or not at all. In rev-vdW-DF2, 7 differences between them of over 0.2 eV (0.61 on average) were 25% off, and 100% had the right sign. So rev-vdW-DF2 missed our pass mark (0.2 eV and 25%, with differences under 50% off and 85% right in sign). Trends between faces are barely tested. No measured case had a halogen, a precursor or a large ligand, or was on Mo or a compound.", "That check is of clean faces. Among spectators only two values were checked, water's binding among O on Ru and CO's barrier to burning among O on Rh (with 0.44 of a layer, against the measured 0.5), and the mean absolute error was 0.18 eV (20% of the mean size) in rev-vdW-DF2, 0.33 (37%) in r²SCAN+rVV10, 0.18 (21%) in optB88-vdW and 0.27 (30%) in RPBE. These are too few for a pass.", "A lower arrangement may exist. A fragment that is no step's reactant has seldom had such a start.", "Of 161 random states and tops on covered faces, a search twice as long from another seed found one lower by over 0.1 eV for 29 (18%), by 1.12 eV at most, and only a higher one for 25. It found one for 1 of the 2 that had none.", "In 14 random cases with no spin in the narrower cells, VASP's r²SCAN+rVV10 gave the saddles' heights over their two ends within 0.008 eV of this program's on average (1.0% of their mean size), and 0.04 eV at worst."], "search": "The learned potential PET-MAD relaxed 72 starts, and then 32 changes to the lowest. Some were set aside, as a spectator broke up (1 start). Another learned potential relaxed the lowest again. DFT relaxed 5 of the proposed structures.", "reaction": "CH4(g) + H2O(g) → CH2OH* + 1.5 H2(g)", "its_energy_eV": {"covered": {"rev-vdW-DF2": 0.69, "r²SCAN+rVV10": 0.66, "optB88-vdW": 0.72, "RPBE": 1.76, "range": "1.10 eV, 115% of their mean size (0.06 eV without RPBE)", "signs": "agree"}, "clean": {"rev-vdW-DF2": 0.78, "r²SCAN+rVV10": 0.74, "optB88-vdW": 0.83, "RPBE": 1.71}}, "rise_from_the_clean_face_eV": {"rev-vdW-DF2": -0.09, "r²SCAN+rVV10": -0.08, "optB88-vdW": -0.11, "RPBE": 0.05, "range": "0.16 eV, of values near zero (0.03 eV without RPBE)", "signs": "differ, but only by RPBE's"}, "in_rev-vdW-DF2": {"bonded": "C to 2 Ru; H to 1 Ru; O to 1 Ru", "bonded_on_the_clean_face": "C to 2 Ru; H to 1 Ru; O to 1 Ru", "bonds_to_the_slab_Å": {"C1–Ru(s)": [2.14, 2.38], "H3–Ru(s)": [1.98], "O4–Ru(s)": [2.24]}, "own_bonds_Å": {"C1–H2": 1.1, "C1–H3": 1.15, "C1–O4": 1.47, "O4–H5": 0.98}, "bader_charge_e": -0.19, "bader_charges_e": {"C1": 0.14, "H2": 0.08, "H3": 0.02, "O4": -1.01, "H5": 0.58}, "work_function_eV": {"the_layer_alone": 5.68, "with_it": 5.35}, "wavenumbers_cm-1": "158 177 255 306 454 571 614 828 1024 1194 1231 1402 2445 2947 3540", "to_the_nearest_spectators_Å": ["H5–F(l) 2.23", "H3–F(l) 2.37", "H2–F(l) 3.15"], "structure_Å": "C1 0.00 0.00 1.73; H2 0.46 -0.57 2.56; H3 -1.11 -0.29 1.85; O4 -0.03 1.43 2.06; H5 0.86 1.68 2.40; Ru(s) -1.50 -0.30 -0.10; Ru(s) 1.13 -0.33 -0.05; Ru(s) -0.16 2.06 -0.09; F(l) 2.88 0.89 2.91; F(l) -2.26 -1.89 3.16; F(l) 0.65 -3.69 2.97"}, "run_times": ["a search for a fragment's layers with the learned potential PET-MAD (96 atoms): 1,696 s on 16 vCPUs (AMD EPYC).", "anneals by molecular dynamics, and relaxations with a learned potential, and not DFT (76 atoms): 89 s on one shared H100.", "relaxations with a learned potential, and not DFT, 2 runs (76 to 81 atoms): 1 to 2 s each on one shared H100.", "rev-vdW-DF2 relaxation of a slab in our DFT code, 9 runs (76 to 81 atoms): 71 to 218 s each on 16 vCPUs (AMD EPYC, Intel Xeon).", "rev-vdW-DF2 single point on a slab in our DFT code, with a search for lower electronic states, 3 runs (76 to 81 atoms): 54 to 385 s each on 16 vCPUs (AMD EPYC, Intel Xeon).", "a search for a fragment's poses with the learned potential PET-MAD (69 atoms): 109 s on 16 vCPUs (AMD EPYC).", "a search for a fragment's poses among spectators with the learned potential PET-MAD (81 atoms): 272 s on 16 vCPUs (AMD EPYC).", "r²SCAN+rVV10 single point on a slab in our DFT code, with a search for lower electronic states, 2 runs (76 to 81 atoms): 126 s each on 16 vCPUs (AMD EPYC).", "optB88-vdW single point on a slab in our DFT code, with a search for lower electronic states, 2 runs (76 to 81 atoms): 47 to 52 s each on 16 vCPUs (AMD EPYC).", "RPBE single point on a slab in our DFT code, with a search for lower electronic states, 2 runs (76 to 81 atoms): 32 to 92 s each on 16 vCPUs (AMD EPYC, Intel Xeon).", "rev-vdW-DF2 force constants of an adsorbate by finite differences in our DFT code (81 atoms): 429 s on 16 vCPUs (Intel Xeon)."]}